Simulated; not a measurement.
{"formula": "UPt4Ge12", "space_group": "Im-3", "property": "orbital make-up of the electronic states", "method": {"name": "r²SCAN, with Löwdin's projections of the states", "program": "our DFT code", "known_error": "In our tests on 61 crystals, our DFT code and VASP agreed within 0.05 eV on a centre and 1 point on a share nine times in ten, but another choice of orbitals often changes a share by 10 to 60% of itself, and typically moves a centre by 0.1 eV, or by 0.3 for an early metal's d and 0.7 for a metal's p."}, "notes": ["Our DFT code projects the states on free atoms' orbitals, made orthogonal by Löwdin's method, and our own script averages over energy, so counts and shares are approximate.", "A shell's centre is the mean energy of the middle 80% of its filled states, over all its element's atoms, and its marks are the means around their 10% and 90% points. Its count includes its share of the bonds, so a formally empty shell has one too.", "Energies are from the Fermi level, and states are counted down to −12 eV, or −17 for U 6d, Ge 4s and Ge 4p. A shell may have gaps between its marks, so its centre is a mean and needn't be a level. Weight in a distant band can pull a mark far out, and the centre too.", "In reality the 5f states of U are much changed by spin–orbit coupling and by correlation, which are left out, so their figures are only a rough guide.", "Densities of states are of both spins, and are converged to about 5%, except beside narrow peaks and in dips. Those at the Fermi level are averaged over about 0.1 eV, so beside a steep edge they take in its tail.", "The rest of the states lies in shells that aren't named, such as most elements' outer s, or in no orbital, as between the atoms. Most metals' empty p shells aren't projected on, so their neighbours' counts and shares take in part of that weight.", "The d shell of U is wide enough to take in part of the neighbours' states, so its weight in the filled states and at the Fermi level can be too high.", "These states are calculated without spin–orbit coupling, which would split Pt 5d.", "The remaining notes are on the crystal's structure and ground state.", "A partly filled 5f shell has several states in r²SCAN, and a calculation can end in one that is up to 0.1 eV per atom above the lowest, with another gap and another ranking of the magnetic orders. In our tests, r²SCAN's volumes for metals with moments on uranium ran from 4% too small to 7% too large.", "DFT can miss strong correlation in the 5f bands of uranium, so the real states at the Fermi level may be quite different.", "r²SCAN can give a metal moments that are too large, or that the real one lacks, and can choose the wrong order."], "caution": "The crystal's structure or ground state is in some doubt; see the notes after the results.", "values": {"filled_shells": {"U 6d": {"electrons_per_atom": 2.4, "centre_eV": -3.3, "lower_mark_eV": -9.1, "upper_mark_eV": -0.5}, "U 5f": {"electrons_per_atom": 3.1, "centre_eV": -0.69, "lower_mark_eV": -1.7, "upper_mark_eV": -0.3}, "Pt 5d": {"electrons_per_atom": 8.9, "centre_eV": -3.96, "lower_mark_eV": -6.1, "upper_mark_eV": -2.1}, "Ge 4s": {"electrons_per_atom": 1.5, "centre_eV": -8.29, "lower_mark_eV": -11.3, "upper_mark_eV": -2.7}, "Ge 4p": {"electrons_per_atom": 2.6, "centre_eV": -3.3, "lower_mark_eV": -8.3, "upper_mark_eV": -0.5}}, "states_at_the_fermi_level_per_eV_per_atom": 0.51, "mean_states_per_eV_per_atom_in_ranges_from_the_fermi_level": {"−1.5 to 0 eV": 0.63, "−0.3 to 0 eV": 0.5, "0 to 0.3 eV": 0.46, "0 to 1.5 eV": 0.32}, "shares_at_the_fermi_level_percent": {"Ge 4p": 67, "U 5f": 12, "Pt 5d": 6, "Ge 4s": 5, "U 6d": 4, "the rest": 5}, "states_at_the_fermi_level_per_eV_per_atom_of_its_element": {"U 6d": 0.37, "U 5f": 1.06, "Pt 5d": 0.14, "Ge 4s": 0.038, "Ge 4p": 0.49}}, "structure": {"cell": {"a": 8.626}, "sites": [["U", "2a", 0, 0, 0], ["Pt", "8c", 0.25, 0.25, 0.25], ["Ge", "24g", 0, 0.1494, 0.3534]], "relaxed_in": "r²SCAN", "starting_structure": "a calculated one from the Materials Project"}, "ground_state": {"method": "r²SCAN", "program": "our DFT code", "energy_above_hull_meV_per_atom": 24, "magnetic_order": "ferromagnetic", "kind_of_order_is_decided_in_this_method": false}, "notes_on_the_results": {"notes": ["Within 1.5 eV of the Fermi level the density of states, per eV and atom and averaged over about 0.1 eV, is highest (0.89) at +1.30 eV. It stays above half of that from +1.23 to +1.38 eV. Unaveraged, it is under 0.002, as in a gap or a very light band, from about +0.94 to +1.19 eV.", "The remaining notes are on the crystal's structure and ground state.", "The ground state's moments on uranium are the spins alone, without the orbital moments that spin–orbit coupling brings. The real moments on uranium, and their order, may be quite different, and in many such metals they vanish.", "The magnetic order is undecided, since the lowest states are too close to rank with confidence."]}, "run_times": {"this_property": ["Our DFT code, r²SCAN single point with density of states, 2 runs (17 atoms, 11×11×11 k-mesh for the density of states, spin-polarised): 87 s (6×6×6 k-mesh) and 3.6 min (9×9×9 k-mesh) on 16 vCPUs (AMD EPYC)."]}}